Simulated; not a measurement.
{"formula": "NaLiNbBr6", "space_group": "P-31c", "property": "orbital make-up of the electronic states", "method": {"name": "r²SCAN+rVV10, with Löwdin's projections of the states", "program": "our DFT code", "known_error": "In our tests on 61 crystals, our DFT code and VASP agreed within 0.05 eV on a centre and 1 point on a share nine times in ten, but another choice of orbitals often changes a share by 10 to 60% of itself, and typically moves a centre by 0.1 eV, or by 0.3 for an early metal's d and 0.7 for a metal's p."}, "notes": ["Our DFT code projects the states on free atoms' orbitals, made orthogonal by Löwdin's method, and our own script averages over energy, so counts and shares are approximate.", "A shell's centre is the mean energy of the middle 80% of its filled states, over all its element's atoms, and its marks are the means around their 10% and 90% points. Its count includes its share of the bonds, so a formally empty shell has one too.", "Energies are from the valence-band top, and states are counted down to −17 eV. A shell may have gaps between its marks, so its centre is a mean and needn't be a level. Weight in a distant band can pull a mark far out, and the centre too.", "The shares of the highest filled and the lowest empty state are means over any states that are degenerate with them. Those within 0.3 eV can differ, since a flatter band nearby can outweigh that state.", "The rest of the states lies in shells that aren't named, such as most elements' outer s, or in no orbital, as between the atoms. Most metals' empty p shells aren't projected on, so their neighbours' counts and shares take in part of that weight.", "These states are calculated without spin–orbit coupling, which would split Br 4p.", "The remaining notes are on the crystal's structure and ground state.", "Without a U, the gap in r²SCAN+rVV10 of a compound with moments on an open d shell can be several times too narrow.", "r²SCAN+rVV10 can choose the wrong magnetic order, or give one to a crystal that really has none."], "caution": "The crystal's structure or ground state is in some doubt; see the notes after the results.", "values": {"filled_shells": {"Nb 4d": {"electrons_per_atom": 3.6, "centre_eV": null, "lower_mark_eV": null, "upper_mark_eV": -0.2}, "Br 4p": {"electrons_per_atom": 5.4, "centre_eV": -3.28, "lower_mark_eV": -4.8, "upper_mark_eV": -2.0}}, "shares_within_0.3_eV_of_the_valence_band_top_percent": {"Nb 4d": 66, "Br 4p": 30, "the rest": 4}, "shares_within_0.3_eV_of_the_conduction_band_bottom_percent": {"Nb 4d": 72, "Br 4p": 24, "the rest": 4}, "shares_of_the_highest_filled_state_percent": {"Nb 4d": 62, "Br 4p": 37, "the rest": 2}, "shares_of_the_lowest_empty_state_percent": {"Nb 4d": 76, "Br 4p": 19, "the rest": 5}, "other_spins_edge_below_the_valence_band_top_eV": 1.76, "other_spins_edge_above_the_conduction_band_bottom_eV": 0.47, "top_and_bottom_have_opposite_spins": false}, "structure": {"cell": {"a": 6.74, "c": 12.61}, "sites": [["Na", "2b", 0, 0, 0], ["Li", "2c", "1/3", "2/3", 0.25], ["Nb", "2d", "2/3", "1/3", 0.25], ["Br", "12i", 0.0128, 0.363, 0.6316]], "relaxed_in": "r²SCAN+rVV10", "starting_structure": "a calculated one from the Alexandria database"}, "ground_state": {"method": "r²SCAN+rVV10", "program": "our DFT code", "energy_above_hull_meV_per_atom": 35, "magnetic_order": "ferromagnetic", "kind_of_order_is_decided_in_this_method": false}, "notes_on_the_results": {"notes": ["Part of Nb 4d lies far down, among the s bands, which pull its lower mark down to −9.1 eV, and can pull its centre too, which comes out at −3.78 eV, so neither is given as a value.", "The remaining notes are on the crystal's structure and ground state.", "The magnetic order is undecided, since the lowest states are too close to rank with confidence.", "A distortion to a lower symmetry strains the crystal by up to 0.5% and shifts atoms by up to 0.02 Å, which is averaged out in the structure that is given."]}, "run_times": {"this_property": ["Our DFT code, r²SCAN+rVV10 single point with density of states (18 atoms, 75 k-points, 500-point k-mesh for the density of states, spin-polarised): 2.5 min on 16 vCPUs (Intel Xeon)."]}}